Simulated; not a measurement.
{"formula": "Ba3Bi4", "space_group": "Fdd2", "property": "band gap", "method": {"name": "HSE06, without phonons or spin–orbit coupling, but for the values that name the coupling", "program": "dft", "known_error": "In our tests on 56 compounds of Tl, Pb or Bi, HSE06 without spin–orbit coupling missed the measured gap by 0.5 eV on average, and was usually too wide."}, "notes": ["HSE06's band edges were sought on its k-mesh, at points where the ground state's bands lie at or near their edges, and where its own levels pointed to a narrower gap. So a place that symmetry doesn't fix is usually taken from those bands, and is only rough.", "The change that spin–orbit coupling makes to the gap is from HSE06 made self-consistent with it.", "The gap with the coupling is the one to compare with measurement.", "In our tests on 16 gaps under 4 eV, HSE06 with the coupling was 0.2 eV narrower than measured on average, and it can be 1 eV narrower in an ionic crystal.", "Coordinates of k are in the reciprocal axes of the conventional cell."], "caution": "Some of these results are doubtful; see the notes after them.", "structure": {"cell": {"a": 16.845, "b": 20.447, "c": 6.748}, "sites": [["Ba", "8a", 0, 0, 0], ["Ba", "16b", 0.0069, 0.1648, 0.4513], ["Bi", "16b", 0.0788, 0.3314, 0.4552], ["Bi", "16b", 0.0916, 0.4931, 0.0064]], "relaxed_in": "r²SCAN+rVV10", "starting_structure": "a guess, made by putting other elements into another crystal's structure, and relaxing or resizing it with learned potentials"}, "values": {"band_gap_eV": 0.48, "gap_type": "indirect", "valence_top_at": "near k = (0, 0.57, 0.38)", "conduction_bottom_at": "Γ", "least_direct_gap_eV": 0.62, "least_direct_gap_at": "Γ", "band_gap_with_spin_orbit_eV": 0.15, "least_direct_gap_with_spin_orbit_eV": 0.31}, "ground_state": {"method": "r²SCAN+rVV10", "program": "dft", "energy_above_hull_meV_per_atom": 21, "band_gap_eV": 0.29, "band_gap_with_spin_orbit_eV": 0.0, "magnetic_order": "none"}, "notes_on_the_results": {"notes": ["In so narrow a gap the coupling may have inverted the bands, which this calculation doesn't check.", "The remaining notes are on the crystal's structure and ground state.", "Another structure of this formula, one from Alexandria in space group Cmcm, lies 7 meV per atom below the crystal."]}, "run_times": {"this_property": ["HSE06 single point with band energies, 2 runs (14 atoms, 24 k-points): 2.9 min (bands at 2 k-points) and 3.9 min (bands at 4 k-points) on 32 vCPUs.", "HSE06 single point with band energies, 2 runs (14 atoms, 12 k-points): 2.5 min (bands at 2 k-points) and 4.0 min (bands at 4 k-points) on 16 vCPUs (Intel Xeon).", "HSE06+SOC single point with band energies, 4 runs (14 atoms, 24 k-points): from 83 min (bands at 1 k-point) to 3.8 h (bands at 7 k-points) on 16 vCPUs (AMD EPYC), summing to 9.4 h.", "Together these used 156 vCPU-hours."]}}